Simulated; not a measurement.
{"material": "amorphous La₀.₉Nb₀.₁O₁.₆ on GaN", "family": "amorphous insulators on GaN and silicon carbide", "design": {"channel": "GaN", "host": "La", "guest": "Nb", "share": 0.1, "nitrogen": 0}, "what": "one cell of amorphous La₀.₉Nb₀.₁O₁.₆", "formula": "La32Nb4O58", "method": "Quenched from the melt with the learned potential PET-MAD, which also gave the vibrations, and relaxed with its cell in r²SCAN (our DFT code). The gap with vibrations is from one snapshot, so its difference from the gap at rest is noisy. A gap is at Γ. It passes over one filled level for every 20 anions, and up to as many empty ones that are spread over fewer than ten atoms. The optical permittivity is from r²SCAN in VASP.", "check_against_measurements": {"summary": "Barriers for holes were compared with 18 photoemission values from three groups, mostly of simple oxides on GaN. A change of insulator within one group's values was 0.63 eV off, against 1.03 eV for predicting no change, but among the metal oxides alone it was hardly better than predicting no change. Barriers for electrons failed the same check (1.6 eV off, no better than no change), and oxynitrides, the interface's own dipole and the other properties are unchecked.", "properties": {"barrier for holes": {"bar": "missed, with an error in a change of 0.63 eV, where 0.5 was allowed and predicting no change gives 1.03", "least_change_taken_as_resolved": "0.65 eV"}}, "failed": {"barrier for electrons": "an error in a change of 1.63 eV, against a bar of 0.50 and 1.60 for predicting no change"}}, "known_limit": "Against 12 measured cases on GaN and SiC, ten of this method's conduction edges were within about 0.8 eV, as often high as low. MgO's was about 3 eV too low, and that of an oxide of Al and Ti 1.5 eV too high. So a change in the barrier for electrons between insulators was no better than predicting none.", "caveats": ["By our own rule, a cell is partly crystallised if its cations' strongest Bragg peak is over half a perfect crystal's. Glassy ones have 0.15 to 0.4 of it, and some lie between.", "The hybrid's gaps of these glasses can miss those of real films by about 2 eV either way. Silica's is 9.9 eV against a measured 8.9 (Afanas'ev and Stesmans, 2000), and MgO's barriers on GaN are 2.3 eV for holes and 0.1 for electrons, against a measured 1.2 and 2.8 (Supardan and colleagues, 2019)."], "quench_ps": 13.8, "partly_crystallised": false, "density_g_cm3": 5.656, "optical_permittivity_zz": 4.013, "gap_ev": {"r2scan": 3.646, "hse06": 4.619, "dielectric_dependent_pbe0": 5.354, "dielectric_dependent_pbe0_with_vibrations": 5.155}, "cations": {"La": {"anions_around": 6.406, "median_bond_angstrom": 2.456}, "Nb": {"anions_around": 5.0, "median_bond_angstrom": 1.938}}, "largest_force_left_ev_angstrom": 0.013, "structure_from_learned_potential": {"lattice_angstrom": [[11.87, 0.0, 0.0], [0.0, 11.87, 0.0], [0.0, 0.0, 11.87]], "sites_fractional": [["La", 0.1953, 0.4265, 0.0381], ["Nb", 0.4169, 0.1869, 0.1124], ["La", 0.4343, 0.0967, 0.5095], ["La", 0.2721, 0.2877, 0.3221], ["O", 0.3081, 0.122, 0.6802], ["La", 0.161, 0.1396, 0.9566], ["La", 0.0192, 0.6759, 0.7851], ["La", 0.854, 0.8931, 0.4007], ["O", 0.63, 0.5412, 0.6019], ["La", 0.5308, 0.7953, 0.375], ["O", 0.2477, 0.1583, 0.1574], ["O", 0.6513, 0.2398, 0.5084], ["La", 0.6321, 0.4916, 0.8086], ["Nb", 0.8199, 0.4466, 0.2947], ["O", 0.672, 0.8368, 0.036], ["O", 0.8231, 0.0685, 0.3318], ["O", 0.1587, 0.5682, 0.425], ["La", 0.6756, 0.22, 0.7181], ["O", 0.9049, 0.3217, 0.6086], ["O", 0.5552, 0.678, 0.2035], ["La", 0.7225, 0.2786, 0.0251], ["O", 0.5551, 0.6668, 0.831], ["La", 0.3939, 0.7099, 0.7265], ["O", 0.3498, 0.5168, 0.6018], ["O", 0.4086, 0.8753, 0.238], ["Nb", 0.6789, 0.0036, 0.9726], ["Nb", 0.3117, 0.572, 0.4617], ["O", 0.9241, 0.7935, 0.2519], ["La", 0.0598, 0.6449, 0.2455], ["La", 0.5477, 0.3991, 0.4979], ["O", 0.3785, 0.2863, 0.4936], ["La", 0.5007, 0.4959, 0.1465], ["O", 0.7937, 0.339, 0.8546], ["La", 0.4257, 0.0133, 0.8111], ["O", 0.3631, 0.8424, 0.9078], ["O", 0.827, 0.9493, 0.9125], ["La", 0.8944, 0.5058, 0.9998], ["La", 0.7472, 0.7158, 0.1715], ["O", 0.3632, 0.3401, 0.1332], ["La", 0.9367, 0.9718, 0.7418], ["O", 0.8899, 0.5356, 0.4167], ["O", 0.656, 0.4793, 0.019], ["O", 0.7623, 0.0831, 0.0883], ["O", 0.0974, 0.2254, 0.4015], ["O", 0.7084, 0.7758, 0.4922], ["O", 0.0242, 0.4988, 0.8546], ["O", 0.0824, 0.5868, 0.0663], ["O", 0.6668, 0.4608, 0.3155], ["O", 0.5433, 0.0875, 0.674], ["O", 0.2172, 0.3146, 0.873], ["La", 0.48, 0.8142, 0.0688], ["La", 0.7919, 0.6241, 0.5774], ["O", 0.2106, 0.6742, 0.7888], ["O", 0.8779, 0.5645, 0.1983], ["La", 0.8387, 0.1728, 0.4947], ["O", 0.051, 0.8338, 0.8986], ["O", 0.611, 0.924, 0.8384], ["O", 0.0392, 0.2841, 0.0175], ["O", 0.3712, 0.1397, 0.9674], ["O", 0.9746, 0.0064, 0.5388], ["O", 0.5764, 0.9783, 0.4435], ["O", 0.056, 0.0487, 0.1147], ["O", 0.3483, 0.5866, 0.0539], ["La", 0.3209, 0.3219, 0.7066], ["O", 0.8635, 0.7916, 0.6901], ["O", 0.5409, 0.0124, 0.0714], ["O", 0.5631, 0.2512, 0.1307], ["O", 0.1273, 0.3903, 0.2316], ["O", 0.847, 0.3573, 0.1562], ["O", 0.2587, 0.0411, 0.4281], ["O", 0.4307, 0.1271, 0.2647], ["O", 0.8891, 0.3196, 0.3628], ["O", 0.5252, 0.3519, 0.7099], ["La", 0.9625, 0.8925, 0.0657], ["La", 0.0002, 0.2249, 0.2038], ["O", 0.7803, 0.0607, 0.6601], ["O", 0.8032, 0.5861, 0.7792], ["O", 0.3643, 0.7157, 0.4726], ["La", 0.2442, 0.9757, 0.2492], ["O", 0.3941, 0.4908, 0.3544], ["La", 0.1397, 0.1155, 0.5661], ["La", 0.0365, 0.3985, 0.4818], ["La", 0.7356, 0.7577, 0.8601], ["La", 0.2169, 0.7296, 0.9853], ["O", 0.6391, 0.1409, 0.8997], ["O", 0.1405, 0.3195, 0.6276], ["O", 0.6918, 0.872, 0.2745], ["O", 0.0546, 0.1215, 0.7842], ["La", 0.6415, 0.92, 0.6306], ["O", 0.8599, 0.6977, 0.9993], ["O", 0.4491, 0.8753, 0.6563], ["La", 0.0003, 0.3179, 0.7841], ["La", 0.6362, 0.0589, 0.256], ["O", 0.1463, 0.8084, 0.1575]]}, "structure_after_r2scan": {"lattice_angstrom": [[12.119, -0.106, -0.346], [-0.106, 12.318, -0.027], [-0.346, -0.027, 11.309]], "sites_fractional": [["La", 0.1825, 0.45, 0.0255], ["Nb", 0.4034, 0.1965, 0.1407], ["La", 0.4261, 0.0963, 0.5017], ["La", 0.2418, 0.3209, 0.3179], ["O", 0.3157, 0.1325, 0.6827], ["La", 0.1647, 0.1395, 0.9668], ["La", 0.0342, 0.6782, 0.8293], ["La", 0.8514, 0.887, 0.4168], ["O", 0.6341, 0.5209, 0.5794], ["La", 0.5224, 0.7898, 0.3587], ["O", 0.2438, 0.172, 0.1777], ["O", 0.6578, 0.2249, 0.4825], ["La", 0.597, 0.5028, 0.7892], ["Nb", 0.815, 0.4409, 0.2787], ["O", 0.7198, 0.8501, 0.0392], ["O", 0.8274, 0.0553, 0.3298], ["O", 0.1745, 0.5529, 0.4453], ["La", 0.6864, 0.2208, 0.7073], ["O", 0.9099, 0.3149, 0.6098], ["O", 0.5654, 0.6796, 0.1906], ["La", 0.6748, 0.2827, 0.0213], ["O", 0.5526, 0.6884, 0.8358], ["La", 0.3824, 0.7393, 0.7362], ["O", 0.3688, 0.5211, 0.633], ["O", 0.3932, 0.8496, 0.1964], ["Nb", 0.7068, 0.0104, 0.9726], ["Nb", 0.3265, 0.5708, 0.4828], ["O", 0.9202, 0.779, 0.2751], ["La", 0.0582, 0.632, 0.2466], ["La", 0.5513, 0.3794, 0.4751], ["O", 0.3706, 0.2858, 0.4799], ["La", 0.4881, 0.5055, 0.1488], ["O", 0.7635, 0.3501, 0.8557], ["La", 0.4427, 0.0302, 0.8186], ["O", 0.3722, 0.8596, 0.9062], ["O", 0.8446, 0.9639, 0.9091], ["La", 0.8611, 0.4952, 0.9677], ["La", 0.7565, 0.714, 0.1758], ["O", 0.3574, 0.348, 0.1511], ["La", 0.9508, 0.9645, 0.7403], ["O", 0.8869, 0.5269, 0.4135], ["O", 0.6055, 0.4634, 0.0001], ["O", 0.7781, 0.1097, 0.0894], ["O", 0.0808, 0.2281, 0.3887], ["O", 0.7001, 0.7704, 0.509], ["O", 0.0195, 0.4842, 0.8647], ["O", 0.0966, 0.6205, 0.0507], ["O", 0.6665, 0.4568, 0.2969], ["O", 0.5501, 0.0924, 0.6659], ["O", 0.2172, 0.3176, 0.8749], ["La", 0.5164, 0.8229, 0.041], ["La", 0.7879, 0.6176, 0.5756], ["O", 0.2164, 0.686, 0.8177], ["O", 0.8731, 0.5554, 0.1821], ["La", 0.8471, 0.1672, 0.4898], ["O", 0.0669, 0.8512, 0.9145], ["O", 0.6184, 0.9235, 0.8449], ["O", 0.0366, 0.2642, 0.0129], ["O", 0.3745, 0.1414, 0.9881], ["O", 0.9833, 0.0032, 0.538], ["O", 0.5554, 0.9678, 0.4345], ["O", 0.0614, 0.044, 0.1198], ["O", 0.3351, 0.5805, 0.0557], ["La", 0.3272, 0.3213, 0.7047], ["O", 0.8926, 0.7755, 0.6988], ["O", 0.575, 0.0028, 0.0691], ["O", 0.554, 0.2414, 0.1697], ["O", 0.117, 0.4401, 0.2261], ["O", 0.8275, 0.3562, 0.1294], ["O", 0.2522, 0.023, 0.4359], ["O", 0.4265, 0.095, 0.2667], ["O", 0.8795, 0.3152, 0.3481], ["O", 0.532, 0.3374, 0.6949], ["La", 0.9725, 0.8815, 0.0773], ["La", 0.9575, 0.1979, 0.1819], ["O", 0.7853, 0.0492, 0.6466], ["O", 0.7735, 0.5827, 0.7862], ["O", 0.3722, 0.7129, 0.489], ["La", 0.246, 0.9747, 0.2472], ["O", 0.4038, 0.5007, 0.3663], ["La", 0.1417, 0.1177, 0.5598], ["La", 0.0288, 0.3966, 0.4784], ["La", 0.7466, 0.7638, 0.8499], ["La", 0.2448, 0.7488, 0.0264], ["O", 0.6438, 0.1341, 0.8893], ["O", 0.1464, 0.3181, 0.6215], ["O", 0.687, 0.866, 0.281], ["O", 0.0655, 0.1173, 0.7757], ["La", 0.6298, 0.9265, 0.6275], ["O", 0.8695, 0.6951, 0.9893], ["O", 0.4394, 0.8993, 0.6613], ["La", 0.0208, 0.3087, 0.786], ["La", 0.6347, 0.0555, 0.2642], ["O", 0.1393, 0.813, 0.1854]]}, "run_times": ["r²SCAN and HSE06 on the channel's crystal in our DFT code (4 atoms): 11 s on 16 vCPUs (Intel Xeon).", "melt, quench and vibrations of the glass with PET-MAD, 6 runs (94 atoms): 1,575 to 2,378 s each on 4 vCPUs (AMD EPYC).", "r²SCAN relaxation of the glass in our DFT code, 6 runs (94 atoms): 323 to 930 s each on 16 vCPUs (Intel Xeon).", "levels of the glass in our DFT code, once with HSE06 and twice with dielectric-dependent PBE0, 6 runs (94 atoms): 277 to 584 s each on 16 vCPUs (AMD EPYC, Intel Xeon).", "melt and quench of the insulator on the channel with PET-MAD, 10 runs (276 atoms): 1,076 to 1,831 s each on 16 vCPUs (AMD EPYC).", "r²SCAN relaxation of the stack in our DFT code, 10 runs (366 atoms): 473 to 1,380 s each on 16 vCPUs (AMD EPYC, Intel Xeon)."]}